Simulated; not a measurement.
{"formula": "Ti3ZnN", "space_group": "Pm-3m", "property": "electric field gradients and quadrupole couplings", "method": {"name": "r²SCAN", "program": "dft", "known_error": "In our tests on 74 crystals, 83 quadrupole couplings of various elements lay typically 10% from the measured ones, and within 25% four times in five, though small ones can be far off."}, "notes": ["The gradients are for atoms at rest. Vzz is the tensor's principal value of largest size. A coupling is the size of eQVzz/h, for the isotope's tabulated quadrupole moment Q (Stone, IAEA, INDC(NDS)-0833, 2021)."], "values": {"sites": {"Ti": {"Vzz_1e21_V_per_m2": -8.77, "asymmetry": 0.0, "Vzz_axis": "along ⟨100⟩ (towards a neighbouring N)", "isotope": "49Ti", "quadrupole_coupling_size_MHz": 52.4, "highest_NQR_line_MHz": 11.2}, "Zn": {"Vzz_1e21_V_per_m2": 0.0}, "N": {"Vzz_1e21_V_per_m2": 0.0}}}, "structure": {"cell": {"a": 4.086}, "sites": [["Ti", "3c", 0, 0.5, 0.5], ["Zn", "1a", 0, 0, 0], ["N", "1b", 0.5, 0.5, 0.5]], "relaxed_in": "r²SCAN", "starting_structure": "a calculated one from the Alexandria database"}, "ground_state": {"method": "r²SCAN", "program": "dft", "energy_above_hull_meV_per_atom": 23, "magnetic_order": "none"}, "notes_on_the_results": {"notes": ["Among the atoms of Ti, Vzz lies along 3 different directions.", "The remaining notes are on the crystal's structure and ground state.", "The crystal lies 23 meV per atom above another structure of this formula, one from the Materials Project in space group Cmcm."]}, "run_times": {"this_property": ["r²SCAN single point with electric field gradients, 2 runs (5 atoms): 9 s (2,916 k-points) and 12 s (5,488 k-points) on 4 vCPUs (AMD EPYC)."]}}